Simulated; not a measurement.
{"step": "Ga• + HF → Ga–F + H", "site": "a dangling bond on Ga, backed by three As", "place": "1.0 Å into the GaAs from interface 1, the upper (110) face of GaAs under HfO₂", "stack": "HfO₂ on GaAs(110)", "series": ["a molecule that passivates one dangling bond and frees an H atom (at H103, a dangling bond on Ga, backed by three As) in a stack of HfO₂ on GaAs(110), by the molecule", "the step X• + HF → X–F + H (X is the site's own atom), at the dangling bonds in a stack of HfO₂ on GaAs(110)"], "model": "The clean cell has 217 atoms and is 11.3 × 12.0 Å in the plane. It repeats 16 Å of GaAs and 11 Å of amorphous HfO₂, with no vacuum. The cell is a periodic stack of 16 Å of GaAs(110), at its own r²SCAN lattice in the plane, and 11 Å of amorphous HfO₂, of about 9.7 g/cm³. The channel's two faces have 10 As–Hf, 10 Ga–O, 2 Ga–H and 2 As–H bonds. The film has just enough oxygen to close every shell. The learned potentials NEP89 and PET-MAD melted the film and cooled it over about 160 ps, with restraints that kept the faces' chosen bonds, the layers and a small dipole, and kept it from crystallising. It was chosen from several such quenches for a clean gap and a weak field in the channel, in r²SCAN. r²SCAN made and undid 12 defects in it, to let it settle, and relaxed its atoms and its period. A real interface has many local structures, and this is only one model. Its faces' As was allowed to bond to the film's metal but not to O, which sets a large dipole. One As atom there is threefold. In HSE06 the film's bands, and probably its defects' levels with them, lie 1.1 eV lower against the channel than on a cation-terminated (001) face, and the barrier for electrons is 1.0 eV in place of 2.1.", "method": "Plane-wave PAW DFT in our DFT code, with waves that fade out about a cutoff of 510 eV and end at 561, the one k-point (¼, ¼, ¼) and 0.01 eV of Gaussian smearing. A model of springs sketched routes for this step, with its possible partners and the sides from which they meet. A learned potential followed those, and proposed 3 routes. The meta-GGA r²SCAN took a single point at each one's top, and relaxed the ends of each, with all atoms free in a fixed lattice. It ran a climbing-image nudged elastic band of five inner images on 2 of them, and the one with about the lowest top is given, with a preference for the named bonds and for low ends. The screened hybrid HSE06 then relaxed that route's ends and band again. The values in the double range-separated hybrid HISS and the long-range corrected hybrid LC-ωPBE are single points on HSE06's structures. The values in r²SCAN+rVV10 and the GGA RPBE are single points on r²SCAN's structures. The periodic images of each stage's fitted dipole are removed by this study's own model of layered dielectrics. Every functional's start, top and end were solved with a search for lower electronic states. This is one step at one site of one model, and another mechanism can be lower. The energies have no vibrations, tunnelling or temperature.", "known_errors": "Against 10 measured activation energies of H₂'s reaction with dangling bonds and of the H's loss, with zero-point terms, HSE06 was 0.35 eV off on average (16% of their size). That missed our marks, but beat predicting no change between like cases. The others' mean misses were: HISS 0.36 eV (17%), r²SCAN 0.39 eV (18%). At the Si and Ge of a channel, its barriers counted from H₂ in the gas were on average 0.33 eV too low (21%), and its energies to free an H atom 0.48 eV too high (18%). Some of the measured barriers count from H₂ dissolved in the oxide, which could move that first error by 0.1 eV (6%) either way. Those are all in Si, SiGe, SiC or SiO₂, and no other material's, passivant's or step's energy was checked. In 162 cases drawn at random, a wider search from another seed found a top over 0.1 eV lower in r²SCAN for 11, by up to 1.05 eV (65% of its barrier). In 124 cases, VASP's r²SCAN barrier on the same structures differed by 0.01 eV on average (0.9%). A site alone was relaxed once from the clean stack's structure, with no search for lower forms. ", "notes": ["In HSE06 and r²SCAN the H that is given off ends bonded to As89 and Hf154, and not as a free atom.", "In HSE06 and r²SCAN the program warned that an end may lie above its minimum, which would make the barrier from it too low.", "In HSE06 the path passes a well of at least 0.82 eV, so it is more than one step, and only one of its tops was climbed.", "In HSE06 the path dips at least 0.79 eV under its start on that side of the top, so the barrier from that dip is higher.", "In r²SCAN the path passes a well of at least 0.81 eV, so it is more than one step, and only one of its tops was climbed.", "In r²SCAN the path dips at least 0.75 eV under its start on that side of the top, so the barrier from that dip is higher.", "In HSE06, HISS, LC-ωPBE, r²SCAN, r²SCAN+rVV10 and RPBE the start has spin or a change of bonds elsewhere in the stack. Its energy then depends on this thin cell, so no barrier or reaction energy uses it.", "In HSE06, HISS, LC-ωPBE, r²SCAN, r²SCAN+rVV10 and RPBE the top has spin or a change of bonds elsewhere in the stack. Its energy then depends on this thin cell, so no barrier or reaction energy uses it."], "conventions": "The reaction energy is the end's less the start's. Each is this route's own local minimum, with the reactants or the products side by side, and their lowest form can lie well under it. Atoms keep their numbers in the clean stack, but for added ones and the site's own H, which follow those, and z runs across the layers. Each near atom is given in one periodic image, so a bond may cross the cell's edge. An IAO charge is an atom's charge in our DFT code's intrinsic atomic orbitals.", "bonds_in_HSE06": {"broken": ["As89–Hf154", "O151–H219", "F218–H219"], "formed": ["As89–H219", "Hf154–H219"]}, "paths": {"HSE06": {"distance_along_it_angstrom": [0.0, 2.01, 3.64, 5.37, 7.26, 9.1, 11.28], "uncorrected_energy_eV": [0.0, -0.79, 0.11, -0.71, -0.22, 1.03, -0.09], "lengths_angstrom": {"As89–Hf154": [2.81, 2.81, 2.84, 2.82, 2.82, 2.93, 3.22], "As89–H219": [4.34, 4.75, 3.78, 2.75, 3.03, 1.76, 1.54], "Ga96–F218": [1.92, 1.88, 2.2, 1.87, 1.9, 1.82, 1.82], "O151–H219": [1.07, 2.69, 3.74, 4.44, 3.56, 4.46, 5.63], "Hf154–H219": [5.07, 5.14, 4.48, 3.02, 2.77, 2.21, 2.4], "F218–H219": [1.29, 1.49, 0.96, 1.6, 1.44, 2.39, 3.55]}}}, "electrons_in_HSE06": {"gap of GaAs, eV": 1.25, "start": {"iao_charges": {"F218": -0.51, "H219": 0.39, "Ga96": 0.37}, "hirshfeld_spins": {"Ga88": 0.36, "As73": 0.11, "O98": 0.07, "As95": 0.07}}, "top": {"iao_charges": {"F218": -0.58, "H219": 0.19, "Ga96": 0.43}, "hirshfeld_spins": {"Ga88": 0.34, "As73": 0.11, "Hf154": 0.08, "O98": 0.07}}, "end": {"iao_charges": {"F218": -0.57, "H219": -0.02, "Ga96": 0.43}, "hirshfeld_spins": {"Ga88": 0.36, "As73": 0.11, "O98": 0.07, "As95": 0.07}, "localised orbitals over the valence edge of GaAs": [{"eV": 0.54, "spin": "up", "filling": 1.0, "largest_shares": {"Ga88": 0.32, "As73": 0.12, "O98": 0.08, "As95": 0.07}}, {"eV": 1.62, "spin": "down", "filling": 0.0, "largest_shares": {"Ga88": 0.22, "As73": 0.07, "O98": 0.05, "As95": 0.05}}]}}, "ends_in_HSE06": {"start": [{"atom": "F218", "bonds_angstrom": {"H219": 1.287, "Ga96": 1.916}, "bond_angles_degrees": [112.4]}, {"atom": "H219", "bonds_angstrom": {"O151": 1.072, "F218": 1.287}, "bond_angles_degrees": [173.5]}, {"atom": "Ga96", "bonds_angstrom": {"F218": 1.916, "As89": 2.44, "As80": 2.453, "As86": 2.458}, "bond_angles_degrees": [98.1, 99.4, 107.0, 114.1, 116.9, 117.3]}], "end": [{"atom": "F218", "bonds_angstrom": {"Ga96": 1.817}}, {"atom": "H219", "bonds_angstrom": {"As89": 1.539, "Hf154": 2.405}, "bond_angles_degrees": [107.2]}, {"atom": "Ga96", "bonds_angstrom": {"F218": 1.817, "As86": 2.426, "As80": 2.458, "As89": 2.491}, "bond_angles_degrees": [96.8, 99.3, 109.0, 115.0, 115.4, 118.9]}]}, "near_atoms_in_HSE06_angstrom": {"start": {"H219": [1.56, -2.78, 0.53], "O137": [0.47, 0.43, 1.72], "As89": [-0.76, 0.15, -1.69], "Hf154": [-0.53, 1.84, 0.55], "F218": [1.52, -1.69, -0.15], "O139": [-2.14, 0.66, 1.45], "Ga96": [0.57, -1.9, -1.8], "Hf191": [-1.17, -0.79, 2.43], "O102": [1.6, 1.55, -0.44], "Hf172": [2.33, 1.5, 1.36], "Ga94": [0.85, 1.97, -2.12], "O159": [-1.62, -2.63, 1.61], "O150": [0.47, -2.39, 3.17], "Ga78": [-2.1, 0.08, -3.67], "As86": [-0.61, -4.0, -1.32], "O151": [1.64, -3.62, 1.19], "Hf202": [2.59, -2.51, 2.93], "Hf199": [-0.26, -4.18, 1.99], "O112": [3.84, -2.25, 1.18], "As80": [2.23, -1.92, -3.6], "Ga88": [-4.61, 1.93, -1.39], "Ga75": [-1.9, -4.02, -3.46], "Hf179": [3.54, -4.53, 0.68], "Ga69": [0.85, -1.94, -5.62], "O136": [3.77, -4.2, 2.71], "O100": [2.16, -5.94, -0.04]}, "top, those over 0.1 Å from the start": {"H219": [0.0, 0.0, 0.0], "O137": [0.39, 0.35, 1.29], "As89": [-0.42, 0.11, -1.71], "Hf154": [-0.72, 2.02, 0.5], "F218": [1.75, -1.61, -0.16], "Ga96": [0.87, -2.02, -1.7], "Hf191": [-1.26, -0.8, 2.38], "O102": [2.24, 1.68, -0.64], "Hf172": [2.32, 1.43, 1.23], "Ga94": [1.12, 2.02, -2.07], "O150": [0.37, -2.4, 3.15], "Ga78": [-2.05, 0.04, -3.58], "As86": [-0.49, -4.02, -1.28], "O151": [1.67, -3.89, 1.41], "Hf202": [2.53, -2.57, 2.87], "As80": [2.35, -1.95, -3.62], "Ga75": [-1.81, -4.04, -3.4], "O100": [2.15, -6.05, -0.07]}, "end, those over 0.1 Å from the start": {"H219": [-1.47, 0.22, -0.8], "As89": [-0.53, 0.04, -2.01], "F218": [1.51, -1.56, -0.06], "Ga96": [0.76, -2.05, -1.64], "Ga94": [0.9, 2.11, -2.09], "Ga78": [-2.16, 0.03, -3.8], "O151": [1.69, -3.88, 1.43], "O136": [3.87, -4.16, 2.73], "O100": [2.17, -6.03, -0.08]}}, "run_times": ["r²SCAN relaxation in our DFT code (217 atoms): 143 s on 16 vCPUs (AMD EPYC).", "r²SCAN single point with a search for lower states in our DFT code, 6 runs (216 to 218 atoms): 232 to 531 s each on 32 vCPUs (AMD EPYC, Intel Xeon).", "sketches of the reaction's routes from a model of springs: 3 s on 2 vCPUs (AMD EPYC).", "searches for saddles and their ends with a learned potential, and not DFT (218 atoms): 59 s on one shared H100.", "r²SCAN single point in our DFT code, 3 runs (218 atoms): 125 to 197 s each on 32 vCPUs (AMD EPYC, Intel Xeon).", "r²SCAN relaxation of a reaction's end in our DFT code, 10 runs (216 to 218 atoms): 136 to 696 s each on 32 vCPUs (AMD EPYC, Intel Xeon).", "r²SCAN elastic band in our DFT code, 2 runs (218 atoms): 3,707 to 5,015 s each on 32 vCPUs (AMD EPYC, Intel Xeon).", "r²SCAN relaxation of a reaction's end in our DFT code (217 atoms): 140 s on 16 vCPUs (AMD EPYC).", "HSE06 relaxation in our DFT code (217 atoms): 416 s on 32 vCPUs (AMD EPYC).", "HSE06 single point with a search for lower states in our DFT code, 6 runs (216 to 218 atoms): 62 to 85 s each on one H100.", "HSE06 relaxation of a reaction's end in our DFT code, 2 runs (218 atoms): 1,107 to 1,605 s each on 32 vCPUs (Intel Xeon).", "HSE06 elastic band in our DFT code (218 atoms): 409 s on one H100.", "HSE06 relaxation of a reaction's end in our DFT code, 2 runs (216 to 217 atoms): 32 to 33 s each on one H100.", "HISS single point with a search for lower states in our DFT code, 5 runs (216 to 218 atoms): 79 to 118 s each on one H100.", "HISS single point with a search for lower states in our DFT code (217 atoms): 97 s on one H200.", "RPBE single point with a search for lower states in our DFT code, 6 runs (216 to 218 atoms): 148 to 389 s each on 32 vCPUs (AMD EPYC, Intel Xeon).", "r²SCAN+rVV10 single point with a search for lower states in our DFT code, 6 runs (216 to 218 atoms): 186 to 401 s each on 32 vCPUs (AMD EPYC, Intel Xeon).", "LC-ωPBE single point with a search for lower states in our DFT code, 5 runs (216 to 218 atoms): 143 to 166 s each on one H100.", "LC-ωPBE single point with a search for lower states in our DFT code (217 atoms): 142 s on one H200.", "r²SCAN displacements of hydrogen in our DFT code, 3 runs (218 atoms): 340 to 451 s each on 32 vCPUs (AMD EPYC)."]}